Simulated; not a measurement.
{"formula": "VCrPd6", "space_group": "P4/mmm", "property": "altermagnetism and spin splitting", "method": {"name": "r²SCAN", "program": "dft", "known_error": "Its classing of a given order agreed with a second analysis for all 137 antiferromagnets in our tests, so it is as sure as the calculated order and structure."}, "notes": ["In the calculated order, spins are opposed in all of the Cr–Cr pairs at 3.88 Å and in all of the V–V pairs at 3.88 Å. The real crystal's pattern can be another.", "The remaining notes are on the crystal's structure and ground state.", "r²SCAN can give a metal moments that are too large, or that the real one lacks, and can choose the wrong order."], "structure": {"cell": {"a": 3.877, "c": 7.812}, "sites": [["V", "1a", 0, 0, 0], ["Cr", "1b", 0, 0, 0.5], ["Pd", "1c", 0.5, 0.5, 0], ["Pd", "1d", 0.5, 0.5, 0.5], ["Pd", "4i", 0, 0.5, 0.2455]], "relaxed_in": "r²SCAN", "starting_structure": "a calculated one from the Alexandria database"}, "values": {"is_altermagnet": false, "largest_spin_moment_within_a_sphere_μB": 3.5}, "ground_state": {"method": "r²SCAN", "program": "dft", "energy_above_hull_meV_per_atom": 0, "magnetic_order": "antiferromagnetic"}, "notes_on_the_results": {"notes": ["It isn't an altermagnet, since a translation takes one spin's atoms to the other's, which makes the two spins' bands the same at every k-point. None of the orders that were searched is one."]}}